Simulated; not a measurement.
{"formula": "CuAl2Cr3S8", "space_group": "R3m", "property": "magnetic ground state among collinear orders", "method": {"name": "r²SCAN", "program": "dft", "known_error": "On insulators without a U in our tests, it told rightly whether a magnet has a net moment or is an antiferromagnet in 124 of 135, missed measured ordered moments by 0.4 μB on average, and gave an order to 9 of 22 that really have none. Its competing phases and elements may have used one too. Put on one zero, their energies agreed within 0.13 meV per atom in nine of ten, but about one magnetic run in fifty ended in another state."}, "notes": ["The moments are spins alone, and a site's is that within a sphere whose radius is about 0.4 of its atom's shortest bond.", "A label such as S2 counts that element's sites, in the structure's order."], "caution": "Some of these results are doubtful; see the notes after them.", "values": {"magnetic_order": "antiferromagnetic", "kind_of_order_is_decided_in_this_method": true, "net_moment_μB_per_formula_unit": 0.0, "site_moments_μB": {"Cr": [2.73, -2.73], "S2": [0.08, -0.08], "S3": [0.05, -0.05], "S4": [0.03, -0.03, 0.0]}, "list_of_orders": [{"order": "spins opposed in none of the Cr–Cr pairs at 3.41 Å, none at 3.62 Å and half at 6.09 Å", "energy_meV_per_magnetic_atom": -5.7}, {"order": "the ground state's order (spins opposed in none of the Cr–Cr pairs at 3.41 Å, 2/3 at 3.62 Å and 2/3 at 6.09 Å)", "energy_meV_per_magnetic_atom": -4.8}, {"order": "spins opposed in none of the Cr–Cr pairs at 3.41 Å, 2/3 at 3.62 Å and half at 6.09 Å", "energy_meV_per_magnetic_atom": -2.7}, {"order": "parallel spins", "energy_meV_per_magnetic_atom": 0}]}, "structure": {"cell": {"a": 7.019, "c": 17.247}, "sites": [["Cu", "3a", 0, 0, 0], ["Al", "3a", 0, 0, 0.2509], ["Al", "3a", 0, 0, 0.6333], ["Cr", "9b", 0.1707, 0.8293, 0.4584], ["S", "3a", 0, 0, 0.3826], ["S", "3a", 0, 0, 0.8678], ["S", "9b", 0.1571, 0.8429, 0.713], ["S", "9b", 0.1775, 0.8225, 0.2082]], "relaxed_in": "r²SCAN", "starting_structure": "a calculated one from the Materials Project"}, "ground_state": {"method": "r²SCAN", "program": "dft", "energy_above_hull_meV_per_atom": 0}, "notes_on_the_results": {"notes": ["By their coarse meshes of k-points, the list's energies can be several meV off.", "Spins are parallel out to 3.42 Å, and opposed in 2/3 of the Cr–Cr pairs at 3.59 Å. The spins form (012) layers 2.5 Å apart, two up and two down.", "This is the lowest state found from ten collinear starts. The list's distances and energies, per Cr, are from rougher runs with fewer k-points, on the structure relaxed from parallel spins. With the two compared states relaxed and with the full k-points, this state lies 5.9 meV per Cr below parallel spins. The order that is lowest in the list has no final run to set against this one, so the pattern of the opposed spins is in doubt. The list leaves out further states, from +5.6 up.", "Without a U, the gap in r²SCAN of a compound with moments on an open d shell can be several times too narrow."]}}